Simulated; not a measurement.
{"formula": "Rb2TlInCl6", "space_group": "P2_1/c", "property": "band gap under pressure", "method": {"name": "r²SCAN+rVV10, from cells of slightly less and more volume with the shape and atoms relaxed, at 0 K", "program": "dft", "known_error": "In our tests of r²SCAN on nine mostly stiff crystals without moments, the gap's dE/d ln V was on average 1.0 eV from the measured one and its dE/dP 7 meV per GPa, though a soft crystal's error per GPa can be many times that."}, "notes": ["The slopes leave out spin–orbit coupling, which can change them.", "The remaining notes are on the crystal's structure and ground state.", "Without spin–orbit coupling, the gap in r²SCAN+rVV10 of a halide of Tl or Pb is typically about 10% too narrow."], "values": {"gap_slope_with_pressure_meV_per_GPa": -98.6, "gap_slope_with_log_volume_eV": 1.87, "least_direct_gap_slope_with_log_volume_eV": 1.54, "hydrostatic_bulk_modulus_GPa": 18.9}, "structure": {"cell": {"a": 7.264, "b": 7.962, "c": 13.045, "beta": 124.77}, "sites": [["Rb", "4e", 0.286, 0.0821, 0.7533], ["Tl", "2a", 0, 0, 0], ["In", "2d", 0.5, 0, 0.5], ["Cl", "4e", 0.1746, 0.0279, 0.275], ["Cl", "4e", 0.2543, 0.6637, 0.0447], ["Cl", "4e", 0.3927, 0.2245, 0.0516]], "relaxed_in": "r²SCAN+rVV10", "starting_structure": "a calculated one from the Alexandria database"}, "ground_state": {"method": "r²SCAN+rVV10", "program": "dft", "energy_above_hull_meV_per_atom": 23, "band_gap_eV": 3.24, "band_gap_with_spin_orbit_eV": 3.15, "magnetic_order": "none"}, "notes_on_the_results": {"notes": ["With 2% less and more volume (steps of 0.02 in ln V), and the shape and atoms relaxed, the pressure changes by +0.39 and −0.37 GPa, which is a bulk modulus of 18.9 GPa. Each 1% of volume changes a by 0.77%, b by −0.02% and c by 0.29%, and the angles too.", "The r²SCAN+rVV10 gap changes by −35 meV when squeezed and by +39 meV when stretched, so dE/d ln V is 1.87 eV and dE/dP is −98.6 meV per GPa.", "The least direct gap changes by −30 meV when squeezed and by +31 meV when stretched, so its dE/d ln V is 1.54 eV and its dE/dP is −81.5 meV per GPa."]}, "run_times": {"this_property": ["r²SCAN+rVV10 relaxation in a fixed cell, 7 runs (20 atoms, 72 k-points): from 17 s (1 step) to 76 s (3 steps) on 16 vCPUs (Intel Xeon), summing to 4.3 min.", "r²SCAN+rVV10 single point with band energies, 3 runs (20 atoms): from 13 s (24 k-points, bands at 39 k-points) to 16 s (18 k-points, bands at 48 k-points) on 16 vCPUs (Intel Xeon), summing to 43 s.", "Together these used 81 vCPU-minutes."]}}